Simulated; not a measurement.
{"formula": "Zn2SnSiN4", "space_group": "Pmn2_1", "property": "electric field gradients and quadrupole couplings", "method": {"name": "r²SCAN", "program": "dft", "known_error": "In our tests on 74 crystals, 83 quadrupole couplings of various elements lay typically 10% from the measured ones, and within 25% four times in five, though small ones can be far off."}, "notes": ["The gradients are for atoms at rest. Vzz is the tensor's principal value of largest size. A coupling is the size of eQVzz/h, for the isotope's tabulated quadrupole moment Q (Stone, IAEA, INDC(NDS)-0833, 2021). A site's number counts its element's sites in the structure's order.", "Spin–orbit coupling is left out, which can move the gradients at and beside Sn. In our tests it moved some heavy elements' by next to nothing, and Bi's in Bi₂Se₃ by over half.", "The remaining notes are on the crystal's structure and ground state.", "The gap in r²SCAN is typically 20 to 30% too narrow, by our tests."], "caution": "Some of these results are doubtful; see the notes after them.", "values": {"sites": {"Zn": {"Vzz_1e21_V_per_m2": -2.18, "asymmetry": 0.89, "isotope": "67Zn", "quadrupole_coupling_size_MHz": 6.44, "highest_NQR_line_MHz": 1.73}, "Sn": {"Vzz_1e21_V_per_m2": 5.39, "asymmetry": 0.22}, "Si": {"Vzz_1e21_V_per_m2": 0.53, "asymmetry": 0.12}, "N1": {"Vzz_1e21_V_per_m2": 3.21, "asymmetry": 0.96, "Vzz_axis": "at 63° to its shortest bond (to Si)", "isotope": "14N", "quadrupole_coupling_size_MHz": 1.59, "highest_NQR_line_MHz": 1.57}, "N2": {"Vzz_1e21_V_per_m2": 2.78, "asymmetry": 0.93, "Vzz_axis": "at 52° to its shortest bond (to Si)", "isotope": "14N", "quadrupole_coupling_size_MHz": 1.37, "highest_NQR_line_MHz": 1.35}, "N3": {"Vzz_1e21_V_per_m2": 3.26, "asymmetry": 0.36, "Vzz_axis": "at 58° to its shortest bond (to Si)", "isotope": "14N", "quadrupole_coupling_size_MHz": 1.61, "highest_NQR_line_MHz": 1.35}}}, "structure": {"cell": {"a": 6.348, "b": 5.623, "c": 5.256}, "sites": [["Zn", "4b", 0.2486, 0.1654, 0], ["Sn", "2a", 0, 0.347, 0.5001], ["Si", "2a", 0, 0.6733, 0.0013], ["N", "2a", 0, 0.3771, 0.8934], ["N", "2a", 0, 0.6765, 0.3331], ["N", "4b", 0.2246, 0.8224, 0.8881]], "relaxed_in": "r²SCAN", "starting_structure": "a calculated one from the Alexandria database"}, "ground_state": {"method": "r²SCAN", "program": "dft", "energy_above_hull_meV_per_atom": 21, "magnetic_order": "none"}, "notes_on_the_results": {"notes": ["By Löwdin's projections, N1's p orbital along the axis of Vzz holds 1.41 electrons, and the two across it 1.62 each on average; N2's p orbital along the axis of Vzz holds 1.42 electrons, and the two across it 1.63 each on average; N3's p orbital along the axis of Vzz holds 1.40 electrons, and the two across it 1.62 each on average. These counts move charge from anions to cations, so they compare only between sites with like neighbours, and to about 0.03 electron. In our tests such counts followed large changes of a gradient, but not always those of about 10%.", "Where the asymmetry is near 1, Vzz's sign and axis say little."]}, "run_times": {"this_property": ["r²SCAN single point with electric field gradients (16 atoms, 200 k-points): 29 s on 4 vCPUs (Intel Xeon).", "r²SCAN single point (16 atoms, 200 k-points): 42 s on 4 vCPUs (Intel Xeon).", "Together these used 4.7 vCPU-minutes."]}}